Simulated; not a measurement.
{"formula": "TlPbI3", "space_group": "Cmcm", "property": "relaxed structure and ground state", "method": {"name": "AM05", "program": "VASP 6.6.1", "in_general": "The crystal is relaxed with density functional theory in VASP, a plane-wave PAW code, using AM05, a GGA functional, with spin. DFT starts from a learned potential's guess (PET-MAD or PET-OMat) where that lies near the starting structure, and from the starting structure too where the guess goes far. A few collinear magnetic orders are tried wherever a moment survives, and the relaxation keeps the starting symmetry unless such an order lowers it. All this is at 0 K, for perfectly ordered crystals, without zero-point energy, spin–orbit coupling, a Hubbard U or long-range dispersion forces. VASP gives the energies, forces and stresses, and our own optimiser moves the atoms and the cell, with the stress corrected for the finite cutoff.", "caveats": ["Spin–orbit coupling, which is left out, may narrow this gap. In our tests on 186 insulators with lead, pooled over methods from PBE and r²SCAN to hybrids and G₀W₀, it took 0.3 eV off the gap in the median, and up to 1.4."]}, "structure": {"cell": {"a": 4.618, "b": 15.224, "c": 11.802}, "sites": [["Tl", "4c", 0, 0.2495, 0.25], ["Pb", "4a", 0, 0, 0], ["I", "4c", 0, 0.9169, 0.25], ["I", "8f", 0, 0.359, 0.5582]], "relaxed_in": "AM05", "starting_structure": "a measured one from the Crystallography Open Database", "before_relaxation": {"space_group": "Cmcm", "cell": {"a": 4.625, "b": 14.885, "c": 11.857}, "sites": [["Tl", "4c", 0, 0.2489, 0.25], ["Pb", "4a", 0, 0, 0], ["I", "4c", 0, 0.9224, 0.25], ["I", "8f", 0, 0.3564, 0.5565]]}}, "values": {"volume_Å3_per_atom": 41.49, "density_g_per_cm3": 6.34, "formation_energy_eV_per_atom": -0.602, "band_gap_eV": 2.11, "least_direct_gap_eV": 2.11, "magnetic_order": "none"}, "measured": ["Measured at an unlisted temperature: a = 4.625 Å, b = 14.885 Å and c = 11.857 Å (Zeitschrift für Naturforschung B 32, 975, 1977; COD 7221381). The relaxed volume is 1.6% larger. In the measured cell, the relaxed fractional coordinates put every atom within 0.09 Å of its measured place."], "notes_on_the_results": {"notes": ["Relaxed TlPbI₃: space group Cmcm, 10 atoms in the primitive cell, 41.49 Å³ per atom, 6.34 g/cm³", "Neighbours: Tl has 8 I (2 at 3.44, 4 at 3.63 and 2 at 4.00 Å). Pb has 6 I (2 at 3.21 and 4 at 3.23 Å) [PbI₆ octahedron, angles 86 to 94°]. I1 has 2 Pb at 3.21 Å and 2 Tl at 3.44 Å. I2 has 2 Pb at 3.23 Å (91° apart) and 3 Tl (2 at 3.63 and 1 at 4.00 Å).", "Formation energy: −0.602 eV per atom, from hcp Tl (space group P6_3/mmc), fcc Pb (space group Fm-3m) and solid I₂ (space group Cmce).", "Magnetism: no moments survive from a start with parallel spins.", "Band gap (AM05): 2.11 eV, direct, at the zone-boundary point k = (0, 1, 0). Spin–orbit coupling, which is left out, may narrow this gap. In our tests on 186 insulators with lead, pooled over methods from PBE and r²SCAN to hybrids and G₀W₀, it took 0.3 eV off the gap in the median, and up to 1.4. Here k is in the reciprocal axes of the conventional cell."]}, "run_times": {"this_calculation": ["VASP, AM05 single point (10 atoms, 12 k-points, spin-polarised, light settings): 39 s on 16 vCPUs (Intel Xeon).", "The learned potential PET-OMat, finite-difference Hessian to precondition DFT's relaxation, 2 runs (10 atoms): 7 to 9 s each on 4 vCPUs (Intel Xeon).", "VASP, AM05 relaxation, 2 runs (10 atoms): 2.0 min (12 k-points, 4 steps) and 3.5 min (81 k-points, 3 steps) on 16 vCPUs.", "VASP, AM05 single point with band energies (10 atoms, 24 k-points, bands at 55 k-points): 1.9 min on 16 vCPUs (Intel Xeon).", "Together these used 2.2 vCPU-hours."]}}